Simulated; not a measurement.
{"fragment": "SiO", "formula": "SiO", "face": "tetragonal MoSi₂(110)", "about": "Part of a network of reactions for the thermal atomic layer deposition of MoSi2 on itself. The slab was cut from the crystal at rev-vdW-DF2's lattice (a = 3.215, c = 7.867 Å), and is 6.8 Å thick, with its lowest 50% of atoms held and Mo and Si outermost. In rev-vdW-DF2 its surface energy is 8% above that of the lowest face that was tried, (112), at chemical potentials midway between those of the film's equilibria with its two neighbouring solids. In rev-vdW-DF2's tests of this slab with Cl, CO and an adatom, a finer k-mesh than the energies' moved an energy of adsorption by up to 0.005 eV (0.2%), a wider cell (where the site was the same) by 0.007 eV (0.3%), and more held layers by 0.04 eV (2.1%), where the percentages are of those energies' mean size. The film is taken to be this form of the crystal, though it may grow in another, or be amorphous.", "method": "Plane-wave PAW DFT. rev-vdW-DF2 made the structures and vibrations, from starts that learned potentials proposed, and r²SCAN+rVV10, optB88-vdW and RPBE are single points on those structures. optB88-vdW is close kin to rev-vdW-DF2, so their agreement shows little, and RPBE has no dispersion, so it binds large fragments too weakly. A star marks what is adsorbed. Each fragment is alone in its cell on a clean face, where a film that grows is crowded and rough. Energies are electronic, with no zero-point energy unless they say so. The slab is Mo28Si56, with its lowest 42 atoms held, in a cell of 1.25 nm² by 22.5 Å, with a dipole correction. Its k-mesh is 2×2 shifted for structures and 3×3 for energies, which are extrapolated from a Gaussian smearing of 0.2 eV. Each energy had a search for lower electronic states. rev-vdW-DF2's also tested for a magnet, and the other methods have spin only where it found one. Free molecules and solids were relaxed in rev-vdW-DF2 too, in cells and meshes of their own, and each method has one cutoff for them and the slab. Atoms count as bonded within 1.22 times the sum of their covalent radii plus 0.1 Å, and hollows of different stacking aren't told apart. Wavenumbers are with the slab held still, so by the reduced mass the stretch of a bond to one of its atoms is too low, by up to about half where that atom is much the lighter.", "search": "The learned potential PET-MAD relaxed 40 starts, which were made by docking it at random sites. It then tried 16 changes to the lowest. Another learned potential relaxed 48 more starts. DFT relaxed 5 of the proposed structures.", "known_errors": ["Against 9 binding energies of H, O and small molecules on Ru, Rh and Ir, derived from measurements, the mean absolute error was 0.33 eV (29% of the mean size) in rev-vdW-DF2, 0.49 (43%) in r²SCAN+rVV10, 0.33 (29%) in optB88-vdW and 0.29 (25%) in RPBE. In rev-vdW-DF2, all of them were too strong. RPBE's error is mostly that of NH₃ and two alkanes, which it binds too weakly or not at all. In rev-vdW-DF2, 7 differences between them of over 0.2 eV (0.61 on average) were 25% off, and 100% had the right sign. So rev-vdW-DF2 missed our pass mark (0.2 eV and 25%, with differences under 50% off and 85% right in sign). Trends between faces are barely tested. No measured case had a halogen, a precursor or a large ligand, or was on Mo or a compound.", "No measured case had B, Si, P, a bare cluster or a C–C scission, and the error in an energy of formation grows with each atom.", "A random 75 early fragments were searched again, about three times as hard and from another seed. In rev-vdW-DF2 that found a state over 0.1 eV lower (3% of a mean formation energy) in 6 of them, by at most 0.8 eV. The larger ones among them had had about 50 to 65 starts on PET-MAD, where later ones have 112."], "adsorption_energy_eV": {"reaction": "SiO(g) → SiO*", "rev-vdW-DF2": -2.4, "r²SCAN+rVV10": -2.69, "optB88-vdW": -2.33, "RPBE": -1.72, "range": "0.97 eV, 42% of their mean size (0.36 eV without RPBE)", "signs": "agree"}, "formation_energy_eV": {"reaction": "H2O(g) + SiH4(g) → SiO* + 3 H2(g)", "rev-vdW-DF2": -1.09, "r²SCAN+rVV10": -0.93, "optB88-vdW": -1.11, "RPBE": -0.36, "range": "0.75 eV, 86% of their mean size (0.18 eV without RPBE)", "signs": "agree"}, "desorption": {"about": "Whole, by detailed balance with an ideal gas, assuming that every collision sticks with no barrier, on 15 sites a nm². It may react sooner. The adsorbate's atoms vibrate harmonically on a rigid slab, with imaginary modes and those under 50 cm⁻¹ raised to that, which understates the entropy of what is loosely bound.", "°C": [200, 300, 400], "rev-vdW-DF2_zero_point_change_on_adsorbing_eV": 0.05, "free_energy_of_adsorption_at_10_Pa_eV": {"rev-vdW-DF2": [-1.15, -0.89, -0.64], "r²SCAN+rVV10": [-1.43, -1.17, -0.92], "optB88-vdW": [-1.08, -0.82, -0.57], "RPBE": [-0.46, -0.21, 0.05]}, "log10_rate_constant_per_s": {"rev-vdW-DF2": [-8.1, -3.8, -0.8], "r²SCAN+rVV10": [-11.1, -6.3, -2.9], "optB88-vdW": [-7.4, -3.2, -0.3], "RPBE": [-0.8, 2.2, 4.3], "range": [10.3, 8.5, 7.2], "range_without_RPBE": [3.7, 3.1, 2.6]}}, "in_rev-vdW-DF2": {"bonded": "O to 1 Mo and 1 Si; Si to 1 Mo and 1 Si", "bonds_to_the_slab_Å": {"O1–Si(s)": [1.77], "O1–Mo(s)": [2.26], "Si2–Si(s)": [2.38], "Si2–Mo(s)": [2.57]}, "own_bonds_Å": {"O1–Si2": 1.78}, "bader_charge_e": -0.88, "bader_charges_e": {"O1": -1.54, "Si2": 0.66}, "work_function_eV": {"clean": 4.45, "with_it": 4.61}, "d_band_centre_of_the_bonded_atoms_when_clean_eV": -0.11, "largest_move_of_a_slab_atom_Å": 0.23, "wavenumbers_cm-1": "159 206 297 314 458 569", "poses_and_their_eV_above_it_on_the_structures_mesh": [["O to 1 Mo and 1 Si; Si to 1 Mo and 1 Si", 0.0], ["O to 1 Mo and 1 Si; Si to 1 Mo and 2 Si", 0.05], ["Si to 1 Mo", 0.47]], "structure_Å": "O1 0.00 0.00 1.50; Si2 -1.70 0.23 1.99; Si(s) 0.68 0.92 0.15; Mo(s) -1.11 -1.22 -0.04; Si(s) -2.03 1.52 0.03"}, "run_times": ["a search for a fragment's poses with the learned potential PET-MAD (86 atoms): 501 s on 16 vCPUs (Intel Xeon).", "relaxations with a learned potential, and not DFT (86 atoms): 5 s on one shared H100.", "rev-vdW-DF2 relaxation of a slab, 6 runs (84 to 86 atoms): 23 to 168 s each on 16 vCPUs (AMD EPYC, Intel Xeon).", "rev-vdW-DF2 single point on a slab, with a search for lower electronic states, 4 runs (84 to 86 atoms): 35 to 392 s each on 16 vCPUs (AMD EPYC, Intel Xeon).", "r²SCAN+rVV10 single point on a slab, with a search for lower electronic states, 2 runs (84 to 86 atoms): 145 to 251 s each on 16 vCPUs (AMD EPYC, Intel Xeon).", "optB88-vdW single point on a slab, with a search for lower electronic states, 2 runs (84 to 86 atoms): 63 to 110 s each on 16 vCPUs (Intel Xeon).", "RPBE single point on a slab, with a search for lower electronic states, 2 runs (84 to 86 atoms): 40 to 101 s each on 16 vCPUs (Intel Xeon).", "rev-vdW-DF2 force constants of an adsorbate by finite differences in the DFT code (86 atoms): 265 s on 16 vCPUs (Intel Xeon)."]}